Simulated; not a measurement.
{"molecule": "HfCp(NH2)3", "what": "The cross section and rate for the ionisation of triamido(cyclopentadienyl)hafnium by electrons, with its polarisability, in the gas", "formula": "C5H11HfN3", "ligands": {"Cp": "cyclopentadienyl", "NH2": "amido"}, "about": "Each species is calculated as one molecule in vacuum, in its lowest form found. Molecules are chosen to fill series, and some have never been made.", "series": ["The ions of MCp(NH2)3, in the gas", "The ions of Hf(NH2)3X, in the gas", "The ions of HfCpX3, in the gas", "The ions of HfCp₄₋ₙ(NH2)ₙ, in the gas", "The ions of HfCp(NH2)ₙ, in the gas"], "method": {"structure": "The lowest form found of the neutral, a singlet, from starts that the learned potential OrbMol-v2 proposed. It was relaxed in ωB97X-D3(BJ), in PySCF.", "cross_section": "The binary-encounter-Bethe (BEB) model of Kim and Rudd (Phys. Rev. A 50, 3954), a formula with no fitted constant, on the binding and kinetic energies of Hartree–Fock orbitals from PySCF 2.15.1. Those are in def2-TZVP. The level with the largest share (61%) of the orbital that ωB97X-D3(BJ)'s ion lacks is moved to ωB97M-V's vertical ionisation energy, as is any that lies above that, and the others keep Hartree–Fock's energies, which are often too deep. The rates depend strongly on those levels, so they're rougher than the peak. It's the total over all the ions that a collision gives, but leaves out excitation followed by autoionisation. Orbitals of like energies are listed together. Atoms beyond Ne have that basis uncontracted, and SBKJC core potentials, after Huo and Kim (Chem. Phys. Lett. 319, 576). Ionisation from those cores is left out.", "on_G₀W₀'s_levels": "The same sum, on ωB97X-D3(BJ)'s orbitals in that basis, with their binding energies from PySCF's G₀W₀ (density-fitted, by analytic continuation), and with no level moved. Each estimates a band of the photoelectron spectrum, without spin–orbit coupling, though beyond about 20 eV a real band often breaks up into satellites. Levels that DFT puts deeper than 40 eV only keep DFT's energies, and are marked so. A level's make-up is Löwdin's, in the free atoms' orbitals.", "dipole_and_polarisability": "ωB97M-V without its VV10 term, in PySCF, with all electrons in x2c-TZVPPall and diffuse functions. The polarisability is the electronic part alone, from the dipole in small static fields."}, "checks_against_measurements": ["On 1 measured peak cross section of a transition metal's compound, BEB on Hartree–Fock's levels is off by 0.30 Å² (2.0%), but that is too few to judge. BEB on G₀W₀'s levels is off by 9.7%.", "The rates, and the cross sections away from the peak, aren't checked.", "On 23 measured first photoelectron bands of transition metals' compounds (mostly closed shells), G₀W₀ is off by a mean of 0.25 eV (2.6%) and at most 0.7 eV, which passes the limit of 5% that was set beforehand. Their deeper levels aren't checked.", "On 16 measured polarisabilities (of hydrides, halides, three metallocenes and OsO4), ωB97M-V is off by a mean of 0.31 Å³ (3.6%), which passes the limit of 6% that was set beforehand, as do its trends. It had no case like this one, so this counts as unchecked."], "vertical_ionisation_energy_eV": {"ωB97M-V": 8.6, "PBE0-D3(BJ)": 8.17, "r²SCAN-D4": 7.94, "B2GP-PLYP-D3(BJ)": 8.58}, "Hartree–Fock_orbitals_[binding_eV,kinetic_eV,electrons]": [[9.1, 32.4, 2, "moved to the ionisation energy"], [9.3, 30.3, 2], [9.8, 38.4, 2], [10.1, 35.5, 2], [10.6, 35.7, 2], [13.5, 41.3, 4], [13.8, 41.7, 2], [14.6, 36.7, 4], [15.2, 34.2, 4], [15.4, 27.6, 2], [16.5, 34.5, 6], [19.5, 25.9, 2], [20.4, 35.7, 4], [26.4, 41.3, 4], [29.0, 50.0, 6], [32.1, 38.5, 2], [44.1, 42.9, 6], [80.6, 33.1, 2], [305.9, 435.9, 10], [421.7, 601.9, 6]], "BEB_cross_section_Å²": {"10 eV": 0.415, "12 eV": 1.77, "15 eV": 3.99, "20 eV": 8.68, "30 eV": 15.5, "50 eV": 21.3, "70 eV": 22.6, "100 eV": 22.1, "200 eV": 17.6, "500 eV": 10.4, "1000 eV": 6.33}, "its_peak": {"eV": 75, "Å²": 22.6}, "BEB_rate_coefficient_for_Maxwellian_electrons_m³_per_s": {"kT = 2 eV": {"value": 8.4e-16, "with_the_methods'_highest_and_lowest_ionisation_energies": [8.4e-16, 1e-15]}, "kT = 3 eV": {"value": 5.8e-15, "with_the_methods'_highest_and_lowest_ionisation_energies": [5.8e-15, 6.5e-15]}, "kT = 5 eV": {"value": 3.3e-14, "with_the_methods'_highest_and_lowest_ionisation_energies": [3.3e-14, 3.6e-14]}, "kT = 10 eV": {"value": 1.6e-13, "with_the_methods'_highest_and_lowest_ionisation_energies": [1.6e-13, 1.7e-13]}}, "on_G₀W₀'s_levels": {"G₀W₀_levels_[binding_eV,kinetic_eV,electrons,make-up]": [[8.7, 39.3, 4, "75% N 2p"], [9.1, 31.3, 2, "84% C 2p"], [9.3, 33.6, 2, "48% N 2p, 46% C 2p"], [9.6, 35.3, 2, "65% N 2p, 21% Hf 5d"], [12.1, 43.3, 4, "66% N 2p"], [12.3, 41.9, 2, "63% N 2p"], [13.2, 37.2, 4, "78% C 2p"], [13.8, 27.4, 2, "72% C 2p"], [13.8, 35.1, 4, "69% C 2p, 27% H 1s"], [15.4, 35.3, 6, "63% N 2p, 32% H 1s"], [17.6, 26.2, 2, "56% C 2p, 30% H 1s"], [18.1, 36.5, 4, "48% C 2p, 25% C 2s"], [22.6, 42.0, 4, "54% C 2s, 29% C 2p"], [25.0, 50.7, 6, "60% N 2s, 29% H 1s"], [27.1, 39.1, 2, "62% C 2s, 24% C 2p"], [39.5, 42.9, 4, "96% Hf 5p"], [40.1, 42.7, 2, "96% Hf 5p", "DFT's"], [72.2, 33.6, 2, "96% Hf 5s", "DFT's"], [279.8, 435.4, 10, "99% C 1s", "DFT's"], [390.6, 601.4, 6, "100% N 1s", "DFT's"]], "BEB_cross_section_Å²": {"10 eV": 0.763, "12 eV": 2.37, "15 eV": 5.47, "20 eV": 11.1, "30 eV": 18.8, "50 eV": 24.9, "70 eV": 26.1, "100 eV": 25.3, "200 eV": 20.0, "500 eV": 11.7, "1000 eV": 7.07}, "its_peak": {"eV": 72, "Å²": 26.1}, "BEB_rate_coefficient_for_Maxwellian_electrons_m³_per_s": {"kT = 2 eV": 1.2e-15, "kT = 3 eV": 7.8e-15, "kT = 5 eV": 4.3e-14, "kT = 10 eV": 2e-13}, "agreement": "Its first level, at 8.63 eV, is within 1% of ωB97M-V's vertical ionisation energy without its spin–orbit shift. Its peak is 15% above that on Hartree–Fock's levels, and its rate at kT = 3 eV is 34% above theirs."}, "in_ωB97M-V": {"dipole_moment_D": 0.35, "mean_polarisability_Å³": 17.7}, "atoms_in_ωB97X-D3(BJ)_Å": "Hf 0.000 0.000 0.000; C -0.959 -2.303 -0.301; C -1.340 -1.853 0.991; C -2.245 -0.773 0.825; C -2.432 -0.565 -0.566; C -1.640 -1.509 -1.260; H -0.259 -3.110 -0.518; H -0.985 -2.254 1.940; H -2.708 -0.197 1.627; H -3.059 0.201 -1.021; H -1.551 -1.596 -2.343; N 1.425 0.081 1.478; H 1.348 0.605 2.340; H 2.261 -0.487 1.518; N -0.685 1.937 0.097; H -1.625 2.296 0.020; H -0.044 2.721 0.115; N 1.222 -0.330 -1.621; H 1.091 -0.930 -2.422; H 2.054 0.228 -1.772", "run_times": ["ωB97X-D3(BJ) relaxations of a neutral species, with its vibrations, and its single points in four functionals and with spin–orbit coupling, and its ions at that structure, its Hartree–Fock orbitals and its dipole in small fields, in PySCF (20 atoms): 1,122 s on 16 vCPUs (AMD EPYC).", "ωB97X-D3(BJ) single points of a neutral and its cation, with the neutral's Hartree–Fock orbitals and G0W0 levels, in PySCF (20 atoms): 104 s on 16 vCPUs (AMD EPYC)."]}